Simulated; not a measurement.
{"formula": "NiGa", "space_group": "Pm-3m", "property": "relaxed structure and ground state", "method": {"name": "MS2", "program": "VASP 6.6.1", "in_general": "The crystal is relaxed with density functional theory in VASP, a plane-wave PAW code, using MS2, a meta-GGA functional, with spin. DFT starts from a learned potential's guess (PET-MAD or PET-OMat) where that lies near the starting structure, and from the starting structure too where the guess goes far. A few collinear magnetic orders are tried wherever a moment survives, and the relaxation keeps the starting symmetry unless such an order lowers it. All this is at 0 K, for perfectly ordered crystals, without zero-point energy, spin–orbit coupling, a Hubbard U or long-range dispersion forces. VASP gives the energies, forces and stresses, and our own optimiser moves the atoms and the cell, with the stress corrected for the finite cutoff. In our tests, runs on one structure settled in states up to 0.17 eV per atom apart, and volumes were up to 8% too small."}, "values": {"volume_Å3_per_atom": 11.82, "density_g_per_cm3": 9.02, "formation_energy_eV_per_atom": -0.37, "band_gap_eV": 0.0, "magnetic_order": "none"}, "structure": {"cell": {"a": 2.87}, "sites": [["Ni", "1a", 0, 0, 0], ["Ga", "1b", 0.5, 0.5, 0.5]], "relaxed_in": "MS2", "starting_structure": "a measured one from the Crystallography Open Database", "before_relaxation": {"space_group": "Pm-3m", "cell": {"a": 2.886}, "sites": [["Ni", "1a", 0, 0, 0], ["Ga", "1b", 0.5, 0.5, 0.5]]}}, "measured": ["Measured at an unlisted temperature: a = 2.886 Å (Guérin and Guivarc’h, Journal of Applied Physics 66, 2122, 1989; COD 1523760). The relaxed volume is 1.6% smaller."], "notes_on_the_results": {"notes": ["Relaxed NiGa: space group Pm-3m, 2 atoms in the primitive cell, 11.82 Å³ per atom, 9.02 g/cm³", "Neighbours: Ni has 8 Ga at 2.49 Å and 6 Ni at 2.87 Å. Ga has 8 Ni at 2.49 Å and 6 Ga at 2.87 Å.", "Formation energy: −0.370 eV per atom, from ferromagnetic fcc Ni (space group Fm-3m) and α-Ga (space group Cmce).", "Magnetism: no moments. No lower state came from starting with parallel spins.", "Band gap (MS2): none, so it is a metal. The density of states at the Fermi level, averaged over about 0.1 eV, is 0.41 per eV per atom."]}, "run_times": {"this_calculation": ["VASP, MS2 single point, 4 runs (2 atoms, light settings): from 33 s (13×13×13 k-mesh) to 51 s (13×13×13 k-mesh, spin-polarised) on 4 vCPUs, summing to 2.8 min.", "The learned potential PET-OMat, finite-difference Hessian to precondition DFT's relaxation, 2 runs (2 atoms): 9 to 11 s each on 4 vCPUs (AMD EPYC).", "VASP, MS2 relaxation, 2 runs (2 atoms, 3 steps): 2.2 min (2,048 k-points) and 4.2 min (4,394 k-points) on 4 vCPUs (AMD EPYC).", "VASP, MS2 single point with band energies (2 atoms, 2,048 k-points, bands at 176 k-points): 95 s on 4 vCPUs (AMD EPYC).", "Together these used 44 vCPU-minutes."]}}